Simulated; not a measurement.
{"formula": "CaB3O3(OH)5·H2O", "space_group": "P-1", "property": "dielectric response", "method": {"name": "r²SCAN perturbation theory for the field, and r²SCAN+rVV10 finite displacements for the vibrations, at 0 K", "program": "dft"}, "notes": ["Harmonic stretches of bonds to H lie several per cent above the real ones.", "Any group that turns in the real crystal, and would add to the static permittivity, is held here in one orientation.", "The indices and the reflectance, at normal incidence, hold well below the gap and above the vibrations, and the polarisability is by Clausius and Mossotti's relation. A single permittivity is a mean over directions, and the single index and the reflectance follow from the mean electronic permittivity. The principal indices are listed lowest first, and the birefringence is their spread.", "Tensors have x along a and y in the plane of a and b, and a Born tensor is that of the atom at its site's listed position, with a row for each direction of the field. An element's sites are numbered in the structure's order.", "The listed frequencies are harmonic, at Γ and transverse, with each degenerate set given once. Stability away from Γ wasn't calculated.", "The remaining notes are on the crystal's structure and ground state.", "The gap in r²SCAN+rVV10 is typically 20 to 30% too narrow, by our tests."], "values": {"static_permittivity": 4.94, "electronic_permittivity": 2.44, "ionic_permittivity": 2.49, "refractive_index": 1.56, "principal_refractive_indices": [1.533, 1.564, 1.589], "birefringence": 0.056, "reflectance_below_the_gap": 0.048, "electronic_polarisability_Å3_per_formula_unit": 13.0, "static_permittivity_tensor": [[5.11, -0.16, -0.04], [-0.16, 5.13, -0.07], [-0.04, -0.07, 4.57]], "electronic_permittivity_tensor": [[2.45, 0.05, -0.04], [0.05, 2.5, 0.01], [-0.04, 0.01, 2.38]], "born_charges_e": [{"site": "Ca", "mean": 2.3, "tensor": [[2.44, -0.01, 0.08], [0.02, 2.16, 0.17], [0.07, 0.09, 2.3]]}, {"site": "H1", "mean": 0.44, "tensor": [[0.58, 0.04, 0.13], [0.04, 0.41, 0], [0.1, 0, 0.33]]}, {"site": "H2", "mean": 0.66, "tensor": [[1.33, 0.06, 0.11], [-0.06, 0.3, -0.03], [0.11, -0.02, 0.33]]}, {"site": "H3", "mean": 0.63, "tensor": [[0.63, 0.31, -0.19], [0.32, 0.8, -0.32], [-0.18, -0.27, 0.47]]}, {"site": "H4", "mean": 0.6, "tensor": [[0.37, 0.13, 0.11], [0.16, 0.67, 0.32], [0.16, 0.38, 0.78]]}, {"site": "H5", "mean": 0.58, "tensor": [[0.4, 0.21, -0.25], [0.17, 0.61, -0.21], [-0.24, -0.26, 0.73]]}, {"site": "H6", "mean": 0.64, "tensor": [[0.34, -0.21, 0.04], [-0.12, 1.17, 0.11], [0.06, 0.11, 0.42]]}, {"site": "H7", "mean": 0.62, "tensor": [[0.36, 0.14, -0.05], [0.11, 1.14, -0.21], [-0.02, -0.16, 0.37]]}, {"site": "B1", "mean": 2.22, "tensor": [[2.36, 0.05, -0.25], [0.06, 2.13, 0.02], [-0.2, 0.07, 2.18]]}, {"site": "B2", "mean": 2.28, "tensor": [[2.18, 0.11, 0.07], [0.03, 2.37, 0.03], [0.03, -0.19, 2.3]]}, {"site": "B3", "mean": 2.03, "tensor": [[2.19, 0.06, -0.76], [0.14, 2.43, 0.34], [-0.8, 0.37, 1.46]]}, {"site": "O1", "mean": -1.32, "tensor": [[-1.78, -0.26, -0.17], [-0.3, -1.31, 0.07], [-0.08, 0.04, -0.86]]}, {"site": "O2", "mean": -1.67, "tensor": [[-1.75, -0.41, 0.31], [-0.33, -1.87, 0.15], [0.32, 0.22, -1.39]]}, {"site": "O3", "mean": -1.45, "tensor": [[-1.31, -0.05, -0.21], [0.05, -1.32, 0.21], [-0.14, 0.24, -1.71]]}, {"site": "O4", "mean": -1.38, "tensor": [[-1.08, -0.21, 0.09], [-0.18, -1.41, 0.26], [0, 0.2, -1.66]]}, {"site": "O5", "mean": -1.25, "tensor": [[-1.26, -0.08, -0.09], [-0.01, -1.25, -0.06], [-0.16, -0.1, -1.24]]}, {"site": "O6", "mean": -1.58, "tensor": [[-1.89, -0.05, 0.74], [-0.12, -1.58, -0.01], [0.74, -0.09, -1.27]]}, {"site": "O7", "mean": -1.36, "tensor": [[-1.27, 0.33, 0.39], [0.26, -1.58, -0.26], [0.32, -0.26, -1.23]]}, {"site": "O8", "mean": -1.43, "tensor": [[-1.33, -0.27, -0.15], [-0.26, -1.67, -0.2], [-0.16, -0.09, -1.29]]}, {"site": "O9", "mean": -1.57, "tensor": [[-1.5, 0.1, 0.06], [0.03, -2.2, -0.37], [0.06, -0.3, -1.03]]}], "infrared_active_frequencies_cm-1": [107, 150, 155, 169, 184, 203, 215, 248, 257, 263, 280, 307, 348, 349, 371, 390, 404, 439, 475, 511, 535, 564, 577, 615, 634, 660, 668, 707, 725, 734, 805, 816, 819, 862, 878, 929, 942, 967, 984, 986, 1036, 1065, 1108, 1116, 1176, 1232, 1248, 1374, 1415, 1617, 3164, 3346, 3449, 3465, 3483, 3548, 3745], "permittivity_that_each_adds": [0.26, 0.11, 0.01, 0.07, 0.14, 0.04, 0.06, 0.2, 0.03, 0.11, 0.1, 0.08, 0.02, 0.07, 0.01, 0.02, 0.05, 0.01, 0.02, 0.01, 0.03, 0.02, 0.01, 0.01, 0.01, 0.04, 0.07, 0.05, 0.0, 0.05, 0.06, 0.01, 0.03, 0.06, 0.03, 0.04, 0.01, 0.05, 0.04, 0.05, 0.06, 0.03, 0.07, 0.07, 0.02, 0.02, 0.01, 0.03, 0.04, 0.0, 0.02, 0.02, 0.0, 0.0, 0.03, 0.01, 0.0], "other_optical_frequencies_cm-1": [92, 107, 129, 137, 151, 172, 179, 195, 205, 209, 226, 243, 250, 276, 324, 347, 354, 382, 400, 407, 443, 478, 499, 532, 563, 582, 600, 613, 636, 663, 719, 734, 738, 788, 807, 859, 874, 887, 899, 928, 957, 976, 1003, 1023, 1069, 1111, 1126, 1179, 1232, 1278, 1393, 1404, 1695, 3141, 3326, 3446, 3458, 3466, 3543, 3748], "highest_polar_longitudinal_frequency_cm-1": 3749}, "measured": ["Measured: refractive index 1.535 (meyerhofferite, single tabulated value).", "Measured: refractive index 1.535 (meyerhofferite, at 589 nm, triclinic crystal)."], "structure": {"cell": {"a": 6.416, "b": 6.546, "c": 8.17, "alpha": 86.74, "beta": 89.57, "gamma": 77.45}, "sites": [["Ca", "2i", 0.2446, 0.4907, 0.1237], ["H", "2i", 0.0538, 0.8734, 0.2854], ["H", "2i", 0.0603, 0.3345, 0.4013], ["H", "2i", 0.1516, 0.0404, 0.0849], ["H", "2i", 0.2242, 0.4552, 0.4748], ["H", "2i", 0.2699, 0.7593, 0.5604], ["H", "2i", 0.3344, 0.0795, 0.4001], ["H", "2i", 0.3574, 0.8214, 0.8442], ["B", "2i", 0.1684, 0.208, 0.8676], ["B", "2i", 0.3011, 0.5408, 0.7622], ["B", "2i", 0.4909, 0.1787, 0.6983], ["O", "2i", 0.0415, 0.8374, 0.1734], ["O", "2i", 0.1487, 0.437, 0.8453], ["O", "2i", 0.198, 0.6584, 0.6161], ["O", "2i", 0.2088, 0.1591, 0.0416], ["O", "2i", 0.2114, 0.3488, 0.3971], ["O", "2i", 0.3331, 0.0897, 0.7621], ["O", "2i", 0.3442, 0.929, 0.393], ["O", "2i", 0.3794, 0.6728, 0.8794], ["O", "2i", 0.4949, 0.3841, 0.7174]], "relaxed_in": "r²SCAN+rVV10", "starting_structure": "a measured one from the Crystallography Open Database"}, "ground_state": {"method": "r²SCAN+rVV10", "program": "dft", "energy_above_hull_meV_per_atom": 2, "magnetic_order": "none"}, "notes_on_the_results": {"notes": ["Of the 2.49 that the ions add to the mean permittivity, 0.26 comes from the vibration at 107 cm⁻¹ (kinetic energy 73% O and 16% Ca) and 0.20 from that at 248 cm⁻¹ (60% O and 32% Ca). The polar vibrations' mean frequency, weighted by what each adds and taken over inverse squares, is 230 cm⁻¹.", "The lowest optical vibration's kinetic energy is 67% O, 15% Ca and 14% B, and the highest one's 94% H.", "The structure's symmetry forbids piezoelectricity."], "on_the_method": {"known_error": "In our tests against measurements, in r²SCAN, electronic permittivities of main-group and closed-shell compounds were typically 4% too high (65 crystals), and static ones under 20 were 4% off (85, mostly measured at room temperature), but no tested crystal was molecular or hydrogen-bonded."}}, "run_times": {"this_property": ["r²SCAN+rVV10 finite-difference Γ-point phonons with their ground state (40 atoms, 32 k-points): 19 min on 16 vCPUs (Intel Xeon).", "r²SCAN DFPT permittivity and Born charges with their ground state (40 atoms, 32 k-points, further k-points of its own for the field's response): 40 s on 16 vCPUs (Intel Xeon).", "Together these used 5.2 vCPU-hours."]}}